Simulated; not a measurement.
{"formula": "CoNi9Sb2", "space_group": "P4/mmm", "property": "Bader charges", "method": {"name": "r²SCAN, with Bader's analysis of the density", "program": "our DFT code", "known_error": "In our tests on over 100 crystals, our DFT code's and VASP's mean charges of an element differed by 0.01 e in the median, and by about 0.3 e at most, in perchlorates, where our DFT code's match a calculation with all the electrons."}, "notes": ["Sites are numbered by element in the order of the structure's list, and are given only where an element's atoms differ by 0.05 e or more.", "A Bader charge is not an oxidation state: in a salt it's usually smaller, and in an alloy it also counts how the atoms share the space.", "Our own script averages the atoms' charges, and gives any maximum of the density on a bond between two like atoms of a non-metal or metalloid to those atoms.", "Electrons between the atoms, as in an electride, count as an atom's unless the density has a maximum there.", "The values leave out spin–orbit coupling.", "The remaining notes are on the crystal's structure and ground state.", "r²SCAN puts the magnetic metals Cr, Fe and Co too low in energy beside many of their compounds, so one that has been made can seem unstable, most of all where that element is among its competing phases.", "r²SCAN can give a metal moments that are too large, or that the real one lacks, and can choose the wrong order."], "caution": "The crystal's structure or ground state is in some doubt; see the notes after the results.", "structure": {"cell": {"a": 3.648, "c": 10.787}, "sites": [["Co", "1a", 0, 0, 0], ["Ni", "1c", 0.5, 0.5, 0], ["Ni", "2e", 0, 0.5, 0.5], ["Ni", "2h", 0.5, 0.5, 0.3309], ["Ni", "4i", 0, 0.5, 0.1531], ["Sb", "2g", 0, 0, 0.3241]], "relaxed_in": "r²SCAN", "starting_structure": "a calculated one from the Alexandria database"}, "values": {"mean_charges_e": {"Co": 0.25, "Ni": -0.1, "Sb": 0.31}, "charges_of_unlike_sites_e": {"Ni1": -0.03, "Ni2": -0.09, "Ni3": -0.13, "Ni4": -0.1}, "mean_basin_volumes_Å3": {"Co": 10.6, "Ni": 11.2, "Sb": 16.1}}, "ground_state": {"method": "r²SCAN", "program": "our DFT code", "energy_above_hull_meV_per_atom": 52, "magnetic_order": "ferromagnetic", "kind_of_order_is_decided_in_this_method": false}, "notes_on_the_results": {"notes": ["The remaining notes are on the crystal's structure and ground state.", "The magnetic order is undecided, since the lowest states are too close to rank with confidence."]}, "run_times": {"this_property": ["Our DFT code, r²SCAN single point with Bader charges (12 atoms, 784 k-points, spin-polarised): 51 s on 16 vCPUs (AMD EPYC)."]}}